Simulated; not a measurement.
{"formula": "SrClF", "space_group": "P4/nmm", "property": "the elastic constants, and the bulk, shear and Young's moduli", "method": {"name": "small strains, starting from the crystal as relaxed in LAK", "program": "VASP 6.6.1", "run_in": "LAK", "as_run": ["VASP strained the relaxed crystal, in LAK."], "in_general": "The cell is strained slightly along each independent direction, its atoms are relaxed, and the elastic constants are read from the stresses, in the ground state's own method and magnetic order. The moduli are Hill's means for a dense polycrystal at 0 K. They say how a perfect crystal gives at first, and nothing of when it yields or breaks. Our DFT code, VASP or ABINIT gives the forces and stresses, and our own scripts fit the constants to them. Outside our DFT code they also relax the atoms, and they correct VASP's stress for its cutoff."}, "notes": ["VASP strained the relaxed crystal, in LAK."], "structure": {"origin_choice": 2, "cell": {"a": 4.142, "c": 6.998}, "sites": [["Sr", "2c", 0.25, 0.25, 0.2017], ["Cl", "2c", 0.25, 0.25, 0.6447], ["F", "2a", 0.75, 0.25, 0]], "relaxed_in": "LAK", "starting_structure": "a measured one from the Crystallography Open Database"}, "values": {"bulk_modulus_in_GPa": 60, "shear_modulus_in_GPa": 29, "Young's_modulus_in_GPa": 75}, "notes_on_the_results": {"notes": ["Elastic constants in GPa (atoms relaxed under strains of about 1%, x along a and y in the plane of a and b): C₁₁ = 101, C₁₂ = 32.3, C₁₃ = 47.5, C₃₃ = 84.3, C₄₄ = 31.2, C₆₆ = 32.7.", "A polycrystal, by Hill's mean: bulk modulus 60.1 GPa, shear modulus 28.9 GPa, Young's modulus 74.7 GPa, Poisson's ratio 0.29."]}, "run_times": {"this_calculation": ["The learned potential PET-OMat, finite-difference Hessian to precondition DFT's relaxation, 4 runs (6 atoms): 8 to 13 s each on 4 vCPUs (AMD EPYC), summing to 38 s.", "VASP, LAK relaxation in a fixed cell for the elastic constants, 2 runs (6 atoms, 150 k-points, 3 steps): 71 to 74 s each on 16 vCPUs (AMD EPYC).", "VASP, LAK relaxation in a fixed cell for the elastic constants, 2 runs (6 atoms, 150 k-points): 95 s (2 steps) and 2.2 min (3 steps) on 4 vCPUs (AMD EPYC).", "Together these used 56 vCPU-minutes."]}}